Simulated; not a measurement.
{"formula": "BaSrMgAsP", "space_group": "Cmc2_1", "property": "Bader charges", "method": {"name": "r²SCAN+rVV10, with Bader's analysis of the density", "program": "our DFT code", "known_error": "In our tests on over 100 crystals, our DFT code's and VASP's mean charges of an element differed by 0.01 e in the median, and by about 0.3 e at most, in perchlorates, where our DFT code's match a calculation with all the electrons."}, "notes": ["A Bader charge is not an oxidation state: in a salt it's usually smaller, and in an alloy it also counts how the atoms share the space.", "Our own script averages the atoms' charges, and gives any maximum of the density on a bond between two like atoms of a non-metal or metalloid to those atoms.", "The remaining notes are on the crystal's structure and ground state.", "The gap in r²SCAN+rVV10 is typically 20 to 30% too narrow, by our tests."], "structure": {"cell": {"a": 4.418, "b": 16.232, "c": 8.15}, "sites": [["Ba", "4a", 0, 0.0512, 0], ["Sr", "4a", 0, 0.1989, 0.3358], ["Mg", "4a", 0, 0.4055, 0.1371], ["As", "4a", 0, 0.1793, 0.705], ["P", "4a", 0, 0.446, 0.8109]], "relaxed_in": "r²SCAN+rVV10", "starting_structure": "a calculated one from the Open Quantum Materials Database"}, "values": {"mean_charges_e": {"Ba": 1.26, "Sr": 1.42, "Mg": 1.56, "As": -2.15, "P": -2.09}, "mean_basin_volumes_Å3": {"Ba": 28.8, "Sr": 21.4, "Mg": 7.3, "As": 48.8, "P": 39.8}}, "ground_state": {"method": "r²SCAN+rVV10", "program": "our DFT code", "energy_above_hull_meV_per_atom": 57, "magnetic_order": "none"}, "run_times": {"this_property": ["Our DFT code, r²SCAN+rVV10 single point with Bader charges (10 atoms, 144 k-points): 58 s on 4 vCPUs (Intel Xeon)."]}}